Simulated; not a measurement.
{"formula": "Li2ThCl8", "space_group": "C2/m", "property": "electric field gradients and quadrupole couplings", "method": {"name": "r²SCAN+rVV10", "program": "dft", "known_error": "In our tests on 74 crystals, 83 quadrupole couplings of various elements lay typically 10% from the measured ones, and within 25% four times in five, though small ones can be far off."}, "notes": ["The gradients are for atoms at rest. Vzz is the tensor's principal value of largest size. A coupling is the size of eQVzz/h, for the isotope's tabulated quadrupole moment Q (Stone, IAEA, INDC(NDS)-0833, 2021). A site's number counts its element's sites in the structure's order.", "Spin–orbit coupling is left out, which can move the gradients at and beside Th. In our tests it moved some heavy elements' by next to nothing, and Bi's in Bi₂Se₃ by over half.", "We haven't compared a gradient at Th with measurement, so the known error doesn't cover it.", "The remaining notes are on the crystal's structure and ground state.", "The gap of a halide in r²SCAN+rVV10 is typically 25 to 35% too narrow, by our tests."], "structure": {"cell": {"a": 10.534, "b": 10, "c": 6.606, "beta": 112.78}, "sites": [["Li", "4i", 0.1983, 0, 0.6716], ["Th", "2a", 0, 0, 0], ["Cl", "4i", 0.2431, 0, 0.3539], ["Cl", "4i", 0.4562, 0, 0.8346], ["Cl", "8j", 0.1015, 0.1762, 0.7958]], "relaxed_in": "r²SCAN+rVV10", "starting_structure": "a calculated one from the Alexandria database"}, "values": {"sites": {"Li": {"Vzz_1e21_V_per_m2": 0.127, "asymmetry": 0.39, "isotope": "7Li", "quadrupole_coupling_size_MHz": 0.123, "highest_NQR_line_MHz": 0.063}, "Th": {"Vzz_1e21_V_per_m2": -22.1, "asymmetry": 0.19, "isotope": "229Th", "quadrupole_coupling_size_MHz": 1661, "highest_NQR_line_MHz": 495}, "Cl1": {"Vzz_1e21_V_per_m2": 5.16, "asymmetry": 0.64, "Vzz_axis": "at 54° to its shortest bond (to Li)", "isotope": "35Cl", "quadrupole_coupling_size_MHz": 10.2, "highest_NQR_line_MHz": 5.43}, "Cl2": {"Vzz_1e21_V_per_m2": 54.6, "asymmetry": 0.08, "Vzz_axis": "towards a neighbouring Cl", "isotope": "35Cl", "quadrupole_coupling_size_MHz": 108, "highest_NQR_line_MHz": 54.0}, "Cl3": {"Vzz_1e21_V_per_m2": -2.76, "asymmetry": 0.42, "Vzz_axis": "at 89° to its shortest bond (to Li)", "isotope": "35Cl", "quadrupole_coupling_size_MHz": 5.45, "highest_NQR_line_MHz": 2.8}}}, "ground_state": {"method": "r²SCAN+rVV10", "program": "dft", "energy_above_hull_meV_per_atom": 116, "magnetic_order": "none"}, "notes_on_the_results": {"notes": ["By Löwdin's projections, Cl1's p orbital along the axis of Vzz holds 1.75 electrons, and the two across it 1.88 each on average; Cl2's p orbital along the axis of Vzz holds 1.07 electrons, and the two across it 1.98 each on average; Cl3's p orbital along the axis of Vzz holds 1.86 electrons, and the two across it 1.81 each on average. These counts move charge from anions to cations, so they compare only between sites with like neighbours, and to about 0.03 electron. In our tests such counts followed large changes of a gradient, but not always those of about 10%."]}, "run_times": {"this_property": ["r²SCAN+rVV10 single point with electric field gradients (11 atoms, 120 k-points): 11 s on 16 vCPUs (Intel Xeon).", "r²SCAN+rVV10 single point (11 atoms, 120 k-points): 14 s on 16 vCPUs (Intel Xeon).", "Together these used 6.7 vCPU-minutes."]}}